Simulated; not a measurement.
{"material": "amorphous Sb₆₀As₈S₃₂", "nominal_atomic_percent": {"As": 8.0, "S": 32.0, "Sb": 60.0}, "how_its_cells_were_made": "A learned potential (a NEP) cooled 6 melts of about 100 atoms (starting temperature 1200 K) at 0.7 K/ps, under 0.3 GPa, and another, PET-MAD, annealed them. VASP, in r²SCAN+rVV10 without spin, then relaxed each glass's atoms and volume at 0 K. The melts were cooled under a load, which was chosen to bring six trial glasses near their measured densities. So fast a quench leaves more disorder than a real glass has, and the composition may really crystallise or unmix.", "cell": "Number 5 of 6. One cell's values scatter about the glass's.", "atoms_in_the_cell": {"As": 8, "S": 32, "Sb": 60}, "structure": {"method": "A learned potential's quench, last relaxed in r²SCAN+rVV10 by our DFT code.", "cubic_cell_side_angstrom": 14.327, "positions_angstrom": {"As": [[12.26, 3.86, 2.65], [2.7, 8.64, 6.33], [7.3, 4.52, 8.28], [8.04, 7.87, 9.31], [13.84, 7.25, 4.23], [8.3, 3.23, 2.49], [4.48, 7.35, 1.17], [1.16, 10.35, 2.88]], "S": [[7.51, 5.76, 13.74], [12.7, 6.73, 0.38], [0.83, 10.1, 11.93], [5.47, 3.08, 11.4], [11.44, 11.48, 11.97], [7.52, 14.3, 3.19], [8.62, 10.88, 2.47], [13.27, 1.25, 0.82], [10.04, 9.06, 14.02], [8.2, 11.91, 10.92], [3.91, 10.37, 14.06], [6.94, 0.54, 9.36], [5.31, 11.95, 4.7], [3.82, 13.94, 7.43], [6.37, 8.77, 12.18], [3.02, 13.16, 2.18], [8.57, 12.08, 5.85], [11.92, 10.71, 4.54], [1.48, 6.8, 12.78], [12.29, 8.04, 11.23], [0.97, 4.18, 1.01], [4.26, 6.89, 9.08], [10.66, 10.56, 8.41], [4.75, 11.76, 10.54], [0.16, 13.45, 11.68], [1.36, 11.17, 8.45], [9.33, 3.18, 11.69], [9.57, 0.69, 0.12], [11.69, 12.24, 1.05], [4.74, 0.1, 13.41], [2.45, 4.04, 10.83], [4.55, 1.32, 4.22]], "Sb": [[6.27, 6.05, 10.19], [3.59, 11.59, 6.58], [14.03, 11.45, 10.17], [13.42, 2.69, 11.57], [6.27, 2.03, 13.46], [6.28, 14.18, 5.31], [2.78, 1.29, 5.95], [6.69, 12.37, 8.96], [4.65, 1.15, 10.02], [6.8, 9.38, 7.55], [11.89, 0.86, 10.01], [1.04, 4.61, 7.41], [9.88, 12.83, 7.86], [4.94, 7.2, 6.72], [0.83, 6.62, 0.79], [0.92, 12.43, 1.17], [3.76, 5.01, 4.74], [5.93, 11.19, 12.62], [5.46, 5.23, 2.48], [4.91, 9.0, 3.21], [9.01, 8.91, 5.85], [10.13, 1.73, 5.86], [14.27, 2.79, 4.1], [13.15, 8.12, 6.66], [2.2, 11.98, 12.83], [2.45, 0.98, 13.82], [9.35, 5.16, 0.96], [11.37, 5.24, 9.12], [8.6, 0.84, 12.15], [12.4, 9.53, 13.26], [11.83, 14.18, 13.78], [2.33, 7.57, 3.96], [3.52, 5.47, 12.55], [12.99, 9.39, 2.83], [11.75, 4.66, 13.64], [1.24, 12.16, 4.82], [12.75, 3.14, 6.53], [6.06, 3.52, 6.18], [13.62, 11.0, 6.59], [10.57, 1.83, 3.0], [10.46, 6.4, 11.62], [9.54, 12.84, 3.69], [9.81, 10.0, 10.69], [9.49, 11.43, 0.21], [3.31, 3.62, 0.5], [11.42, 5.61, 4.47], [6.88, 8.03, 0.16], [13.54, 0.12, 3.15], [8.69, 4.49, 4.82], [7.52, 7.1, 4.01], [9.82, 2.8, 9.26], [0.21, 4.96, 10.16], [1.49, 1.24, 11.06], [12.04, 13.84, 6.02], [1.18, 7.43, 8.12], [4.9, 11.57, 1.83], [13.8, 0.8, 7.88], [9.19, 6.34, 7.46], [3.78, 3.16, 7.97], [10.06, 7.42, 2.63]]}}, "density": {"method": "The volume that VASP's r²SCAN+rVV10 gave after the learned potential's quench.", "known_error": "It was about 4% under the measured density in 32 chalcogenide glasses and films.", "g_per_cm3": 5.04}, "thermal_conductivity": {"method": "Calculated by the harmonic theory of Allen and Feldman, in r²SCAN+rVV10 without spin, by our plane-wave PAW DFT code. That relaxed the cell's atoms again at its volume, to 0.003 eV/Å, and found its force constants by perturbation theory, at 300 eV and Γ. They were interpolated to 4×4×4 wavevectors. The long-ranged forces of the Born charges are left out in this cell, where the filled and empty levels at that k-point, which may be a defect's, lie within 0.5 eV, and the levels there are smeared by 0.05 eV. A mode's diffusivity sums its couplings to the others by the heat flux, and we gave that sum's delta function a Gaussian's standard deviation of 0.39 meV, which is four spacings of the lower half of the modes. The modes have Bose–Einstein statistics, and the structure is frozen at every temperature. Anharmonicity, the long free paths of sound waves, any electrons' heat and a film's interfaces are left out.", "known_error": "It usually reads low, and it failed its check on changes. For about 35 chalcogenide glasses and films at room temperature, it gave a median of about 0.75 of the measured value, and 0.6 to 1.15 for eight in ten. Most bulk selenides read about 0.7, as did Ge₂Sb₂Te₅, the best-measured film, while one laboratory's films and two Te-rich glasses mostly read high. It followed the changes among bulk Ge–Ga–Se glasses, but among like tellurides it did worse than assuming none. Other temperatures are unchecked, and many such glasses soften or crystallise below 600 K.", "at_300_k_w_per_m_k": 0.18, "along_x_y_and_z_at_300_k_w_per_m_k": [0.189, 0.164, 0.187], "by_temperature_w_per_m_k": {"100 K": 0.161, "150 K": 0.172, "200 K": 0.176, "250 K": 0.178, "300 K": 0.18, "400 K": 0.181, "500 K": 0.182, "600 K": 0.182}}, "run_times": ["r²SCAN+rVV10 relaxation, perturbation theory and Allen–Feldman sums in our DFT code (100 atoms): 824 s on 16 vCPUs (AMD EPYC)."]}